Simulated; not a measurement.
{"formula": "K4PbF6", "space_group": "R-3c", "property": "Seebeck coefficient against doping and temperature", "of": {"carriers": "electrons"}, "method": {"name": "Boltzmann equation at a constant relaxation time, on r²SCAN's bands with spin–orbit coupling", "program": "The DFT code and BoltzTraP2 26.3.1", "known_error": "In our only tests with gaps over 1 eV in r²SCAN, on three oxides and TiCoSb, whose gaps reach 2.2 eV, it fell short of all 14 measured coefficients, typically by a third."}, "notes": ["BoltzTraP2 interpolated the bands from 39 k-points that symmetry leaves distinct, and misses further points near the edges by about 1 meV.", "Each mass is that of one parabolic band with as many electrons and the same conductivity or Seebeck coefficient.", "The values without an axis are for grains of all orientations side by side.", "While one sign of carrier conducts, the coefficient depends on how the relaxation time changes with energy, and not on its length. The second set of values has scattering in proportion to the density of states, which in doped crystals missed measurements by more, nearly always falling short, and sometimes had the wrong sign.", "Doping only moves the Fermi level in the static crystal's bands, which is crude at 10²¹ per cm³. Phonon drag and polarons are left out, and whether the crystal can be so doped or so heated isn't calculated.", "The remaining notes are on the crystal's structure and ground state.", "Without spin–orbit coupling, the gap in r²SCAN of a halide of Tl or Pb is typically about 10% too narrow.", "With spin–orbit coupling a gap in r²SCAN is usually too narrow, so it needn't be nearer the real one than the gap without."], "caution": "Some of these results are doubtful; see the notes after them.", "structure": {"cell": {"a": 10.589, "c": 13.118}, "sites": [["K", "6a", 0, 0, 0.25], ["K", "18e", 0.3578, 0, 0.25], ["Pb", "6b", 0, 0, 0], ["F", "36f", 0.0301, 0.1955, 0.3897]], "relaxed_in": "r²SCAN", "starting_structure": "a calculated one from the Materials Cloud three-dimensional crystals database, as copied in the data set Massive Atomic Diversity"}, "values": {"net_doping_per_cm3": [1e+18, 1e+19, 1e+20, 1e+21], "seebeck_coefficient_microvolt_per_K": {"300 K": [-787, -588, -390, -187], "600 K": [-804, -605, -406, -202], "900 K": [-806, -608, -408, -203]}, "seebeck_coefficient_with_scattering_by_density_of_states_microvolt_per_K": {"300 K": [-800, -602, -404, -216], "600 K": [-873, -675, -476, -278], "900 K": [-874, -675, -476, -274]}, "seebeck_coefficient_by_axis_microvolt_per_K": {"a": {"300 K": [-794, -595, -396, -194], "600 K": [-809, -610, -411, -207], "900 K": [-810, -612, -412, -207]}, "c": {"300 K": [-777, -579, -380, -177], "600 K": [-795, -597, -398, -193], "900 K": [-799, -601, -402, -196]}}, "conductivity_over_relaxation_time_1e18_per_ohm_m_s": {"300 K": [0.0027, 0.027, 0.26, 2.5], "600 K": [0.0019, 0.019, 0.19, 1.8], "900 K": [0.0015, 0.015, 0.14, 1.4]}, "conductivity_over_relaxation_time_by_axis_1e18_per_ohm_m_s": {"a": {"300 K": [0.0023, 0.023, 0.23, 2.2], "600 K": [0.0017, 0.017, 0.17, 1.6], "900 K": [0.0014, 0.014, 0.14, 1.3]}, "c": {"300 K": [0.0033, 0.033, 0.33, 3.0], "600 K": [0.0022, 0.022, 0.21, 2.0], "900 K": [0.0016, 0.016, 0.16, 1.5]}}, "fermi_level_above_the_conduction_band_bottom_eV": {"300 K": [-0.19, -0.13, -0.07, 0.0], "600 K": [-0.41, -0.29, -0.17, -0.05], "900 K": [-0.65, -0.47, -0.29, -0.1]}, "conductivity_mass_in_electron_masses": {"300 K": [11, 11, 11, 11], "600 K": [15, 15, 15, 16], "900 K": [19, 19, 20, 21]}, "seebeck_mass_in_electron_masses": {"300 K": [9.7, 9.7, 9.6, 8.6], "600 K": [5.5, 5.5, 5.5, 4.9], "900 K": [3.8, 3.7, 3.7, 3.3]}, "highest_power_factor_over_relaxation_time_1e10_W_per_m_K2_s": {"300 K": 8.8, "600 K": 7.1, "900 K": 5.6}, "doping_at_that_power_factor_per_cm3": {"300 K": 9e+20, "600 K": 1e+21, "900 K": 1e+21}, "seebeck_coefficient_at_that_power_factor_microvolt_per_K": {"300 K": -194, "600 K": -202, "900 K": -203}, "gap_of_these_bands_eV": 4.68}, "ground_state": {"method": "r²SCAN", "program": "dft", "energy_above_hull_meV_per_atom": 57, "magnetic_order": "none"}, "notes_on_the_results": {"notes": ["The electrons are so heavy that they may hop rather than move in bands, which the calculation assumes.", "The bands have a gap of 4.68 eV, against a gap of 5.30 eV without spin–orbit coupling.", "Within 0.3 eV of their bottom, the conduction bands have minima at the zone-boundary point k = (0, 0, 1.5) (one valley, shared by 2 bands). Here k is in the reciprocal axes of the conventional cell. Valleys with a barrier of under 15 meV between them count as one.", "The highest power factor is sought among the dopings of 10¹⁷ to 10²¹ per cm³ that give the coefficient the carriers' own sign, and leave the Fermi level within 0.5 eV of the gap. At 600 and 900 K it is still rising at one of those limits."]}, "run_times": {"this_property": ["r²SCAN+SOC single point with band energies, 2 runs (22 atoms, 3×3×3 k-mesh): 21 s (bands at 16 k-points) and 71 s (bands at 43 k-points) on 16 vCPUs (Intel Xeon).", "BoltzTraP2, band interpolation and Boltzmann transport (22 atoms, 6 bands, 39 irreducible k-points): 4 s on 4 vCPUs (AMD EPYC).", "BoltzTraP2, band interpolation and search for valleys (22 atoms, 6 bands, 39 irreducible k-points): 2 s on 4 vCPUs (AMD EPYC).", "Together these used 25 vCPU-minutes."]}}